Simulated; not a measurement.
{"formula": "NaLiPaTe3", "space_group": "Cmcm", "property": "orbital make-up of the electronic states", "method": {"name": "r²SCAN+rVV10, with Löwdin's projections of the states", "program": "our DFT code", "known_error": "In our tests on 61 crystals, our DFT code and VASP agreed within 0.05 eV on a centre and 1 point on a share nine times in ten, but another choice of orbitals often changes a share by 10 to 60% of itself, and typically moves a centre by 0.1 eV, or by 0.3 for an early metal's d and 0.7 for a metal's p."}, "notes": ["Our DFT code projects the states on free atoms' orbitals, made orthogonal by Löwdin's method, and our own script averages over energy, so counts and shares are approximate.", "A shell's centre is the mean energy of the middle 80% of its filled states, over all its element's atoms, and its marks are the means around their 10% and 90% points. Its count includes its share of the bonds, so a formally empty shell has one too.", "Energies are from the valence-band top, and states are counted down to −12 eV, or −17 for Pa 6d, Te 5s and Te 5p. A shell may have gaps between its marks, so its centre is a mean and needn't be a level. Weight in a distant band can pull a mark far out, and the centre too.", "In reality the 5f states of Pa are much changed by spin–orbit coupling and by correlation, which are left out, so their figures are only a rough guide.", "The shares of the highest filled and the lowest empty state are means over any states that are degenerate with them. Those within 0.3 eV can differ, since a flatter band nearby can outweigh that state.", "The rest of the states lies in shells that aren't named, such as most elements' outer s, or in no orbital, as between the atoms. Most metals' empty p shells aren't projected on, so their neighbours' counts and shares take in part of that weight.", "The d shell of Pa is wide enough to take in part of the neighbours' states, so its weight in the filled states can be too high.", "These states are calculated without spin–orbit coupling, which would split Te 5p.", "The remaining notes are on the crystal's structure and ground state.", "Few compounds of Pa have been made, so a missing competing phase is likelier than usual.", "A partly filled 5f shell has several states in r²SCAN, and a calculation can end in one that is up to 0.1 eV per atom above the lowest, with another gap and another ranking of the magnetic orders.", "With moments on an open 5f shell, the gap in r²SCAN+rVV10 was typically one to two thirds of HSE06's in our tests, both without spin–orbit coupling, which may narrow them.", "With spin–orbit coupling a gap in r²SCAN+rVV10 is usually too narrow, so it needn't be nearer the real one than the gap without.", "r²SCAN+rVV10 can choose the wrong magnetic order, or give one to a crystal that really has none."], "caution": "The crystal's structure or ground state is in some doubt; see the notes after the results.", "structure": {"cell": {"a": 4.453, "b": 14.278, "c": 11.619}, "sites": [["Na", "4c", 0, 0.2462, 0.25], ["Li", "4c", 0, 0.5225, 0.25], ["Pa", "4a", 0, 0, 0], ["Te", "4c", 0, 0.9146, 0.25], ["Te", "8f", 0, 0.3609, 0.5659]], "relaxed_in": "r²SCAN+rVV10", "starting_structure": "a calculated one from the Open Quantum Materials Database"}, "values": {"filled_shells": {"Pa 6d": {"electrons_per_atom": 2.6, "centre_eV": null, "lower_mark_eV": null, "upper_mark_eV": -1.7}, "Pa 5f": {"electrons_per_atom": 1.8, "centre_eV": -0.69, "lower_mark_eV": -2.4, "upper_mark_eV": 0.0}, "Te 5s": {"electrons_per_atom": 1.7, "centre_eV": -10.79, "lower_mark_eV": -11.2, "upper_mark_eV": -9.6}, "Te 5p": {"electrons_per_atom": 4.6, "centre_eV": -2.37, "lower_mark_eV": -3.6, "upper_mark_eV": -1.3}}, "shares_within_0.3_eV_of_the_valence_band_top_percent": {"Pa 5f": 99, "Te 5p": 1}, "shares_within_0.3_eV_of_the_conduction_band_bottom_percent": {"Pa 5f": 83, "Pa 6d": 8, "Te 5p": 6, "Te 5s": 1, "the rest": 3}, "shares_of_the_highest_filled_state_percent": {"Pa 5f": 99, "Te 5p": 1}, "shares_of_the_lowest_empty_state_percent": {"Pa 5f": 81, "Pa 6d": 13, "Te 5p": 3, "Te 5s": 1, "the rest": 3}}, "ground_state": {"method": "r²SCAN+rVV10", "program": "our DFT code", "energy_above_hull_meV_per_atom": 42, "magnetic_order": "antiferromagnetic"}, "notes_on_the_results": {"notes": ["Part of Pa 6d lies far down, among the s bands, which pull its lower mark down to −10.6 eV, and can pull its centre too, which comes out at −3.60 eV, so neither is given as a value.", "The remaining notes are on the crystal's structure and ground state.", "The ground state's moments on protactinium are the spins alone, without the orbital moments that spin–orbit coupling brings. The real moments on protactinium, and their order, may be quite different, or they may vanish.", "The ground state's band edges weren't searched for again with spin–orbit coupling, so its gap with that may be too wide."]}, "run_times": {"this_property": ["Our DFT code, r²SCAN+rVV10 single point with density of states (24 atoms, 48 k-points, 280-point k-mesh for the density of states, spin-polarised): 8.8 min on 16 vCPUs (Intel Xeon)."]}}